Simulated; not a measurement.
{"material": "amorphous SiO₂/largely crystalline HfO₂ with an oxide layer of 75% Ce and 25% V", "family": "dipole layers between amorphous silica and largely crystalline hafnia", "design": {"dopant": "V", "codopant": "Ce", "share": 75}, "added_cations_1e14_per_cm2": {"Ce": 5.44, "V": 1.81}, "method": "Learned potentials made this structure. NEP89 quenched the two films, and PET-MAD relaxed them, and then, with every mass set to 25 u, melted the middle of the stack at 5000 K, held it at 3200 K for 4.5 ps, cooled it to 1400 K in 9 ps and then to 100 K, and relaxed it. r²SCAN at 500 eV (PAW, Γ point, dipole correction) then relaxed it for up to 12 steps, towards 0.12 eV/Å. Atoms tagged 0 stayed where the potentials put them, and those tagged 2 moved as one body. The undoped stacks' and crystalline oxides' values were calculated beforehand in the DFT code, with the same PAW files. A threshold shift is the vacuum step of a blank, which is the same stack with a layer of HfO₂, less this stack's.", "check_against_measurements": "This method missed its check: for six elements, differences between mean shifts were 0.32 V off, where 0.25 was allowed and predicting no change gives 0.44. That supports a large change's direction, and not its size. The other quantities are unchecked. No measured shift was compared for Ce. No measured shift was compared for V.", "limits": "There is no silicon channel, gate metal or fixed charge, and the layer was put at the interface by hand. The potentials have no explicit long-range electrostatics. PET-MAD's energies favour large dipoles more than r²SCAN's do, so it probably exaggerates differences between layers. The slab's free faces can set its gap. The melt's height is fixed by an assumed volume for each oxide, which the added thickness mostly repeats.", "note": "This is one small glass. Its step scatters from glass to glass by 0.6 to 1.2 V, depending on the layer, so only the mean of many is a prediction. A state's shares are as the DFT code divides it among the atoms, and another division would give other shares.", "zero_of_the_shifts": "The blank only adds HfO₂ to HfO₂, which should shift nothing, yet its vacuum step lies 0.26 ± 0.05 V from that of the stack with no layer, for an unknown cause. So the zero of these shifts is unsure by about that much, and those from the blank were mostly more negative than the measured ones.", "threshold_shift_of_all_cells_V": {"mean": -0.461, "standard_error": 0.061, "cells": 122, "mean_from_the_stack_with_no_layer": -0.198}, "r2SCAN": {"vacuum_step_hafnia_less_silica_eV": -0.419, "slab_gap_eV": 1.487, "highest_filled_state_shares": {"O": 0.95, "Si": 0.0, "Hf": 0.04, "Ce": 0.0, "V": 0.0}, "lowest_empty_state_shares": {"O": 0.04, "Si": 0.0, "Hf": 0.0, "Ce": 0.94, "V": 0.02}, "threshold_shift_V": -0.857, "largest_force_left_eV_per_angstrom": 0.086, "dopants": {"Ce": {"effective_coordination_number": 4.99, "oxygen_bond_angstrom": 2.22, "share_of_its_oxygens_on_Si": 0.22, "share_of_its_oxygens_on_Hf": 0.57}, "V": {"effective_coordination_number": 3.94, "oxygen_bond_angstrom": 1.75, "share_of_its_oxygens_on_Si": 0.22, "share_of_its_oxygens_on_Hf": 0.44}}, "Si_O_Si_bridges": 42, "oxygens_on_one_Si": 12, "O_O_bonds": 0}, "structure_from_the_learned_potentials": {"cell_angstrom": [10.5, 10.5, 30.0], "elements": "O O O O O O Si O Si Si Si O O O O O Si Si Si O O O O O O Si Si Si O O O Si O O O O Si O O O O Si O O O O Si Si O O Si Si O O Si O O O O O Si Si Si Si O O O Si O O O Si O O Hf O O Hf Hf Hf O O O Hf O O O O Hf O O O Hf O O Hf O O O O Hf O Hf O O Hf O O O O O O Hf Hf Hf O Hf Hf O O O Hf Hf O Hf O O O Hf O Hf O O O O O O O O Hf Hf O O Hf O Ce O V O O O Ce Ce O O Ce V Ce O O O O Ce O O O O O O", "tags": "0100011001001011101011011001110111101000011011110111000011000001101010102222111211211221221221212221112212222111221111111222111212112121212222111111111111111111111111111", "positions_angstrom": [[2.609, 7.785, 8.481], [7.385, 4.547, 14.419], [5.663, 5.964, 8.698], [4.306, 8.141, 6.533], [8.296, 1.01, 6.37], [6.913, 8.331, 12.141], [9.445, 0.578, 12.433], [8.242, 5.737, 7.693], [5.286, 4.387, 8.632], [3.881, 1.596, 13.397], [10.488, 8.053, 6.647], [6.395, 3.799, 7.623], [7.121, 2.968, 12.127], [2.153, 3.563, 5.913], [5.1, 3.719, 10.105], [0.902, 6.64, 13.444], [3.77, 2.79, 10.418], [8.825, 5.439, 6.207], [1.27, 8.077, 9.342], [3.838, 4.085, 7.97], [3.972, 1.458, 9.493], [1.134, 1.134, 14.523], [0.274, 1.742, 6.203], [1.435, 3.961, 12.802], [0.918, 2.014, 19.41], [6.728, 1.001, 6.7], [0.624, 3.317, 6.447], [1.33, 1.014, 18.208], [7.819, 7.064, 9.907], [1.078, 1.72, 9.847], [6.477, 1.127, 8.328], [5.33, 0.567, 9.322], [7.821, 0.518, 12.715], [10.067, 2.044, 12.483], [9.318, 4.437, 12.922], [6.797, 8.0, 7.717], [0.99, 3.31, 9.546], [1.538, 8.068, 6.129], [9.853, 0.628, 8.398], [2.889, 5.972, 6.458], [6.051, 10.086, 6.276], [0.482, 7.644, 12.215], [1.29, 9.666, 9.632], [4.785, 4.361, 5.553], [3.938, 7.232, 11.619], [3.624, 7.116, 14.22], [0.011, 3.583, 12.219], [0.228, 0.362, 9.717], [9.567, 6.902, 5.909], [2.485, 3.741, 10.072], [6.582, 1.435, 12.177], [7.818, 7.143, 11.525], [9.976, 4.324, 5.877], [4.895, 9.647, 8.598], [7.15, 6.618, 8.51], [6.222, 2.207, 5.716], [0.211, 0.51, 17.194], [1.061, 7.198, 10.703], [7.487, 4.775, 5.444], [0.604, 3.731, 8.002], [3.409, 4.463, 6.436], [5.507, 8.925, 7.279], [6.265, 3.812, 6.002], [7.66, 4.352, 12.847], [6.023, 0.684, 10.815], [0.049, 7.833, 8.299], [3.595, 2.362, 14.758], [2.859, 7.511, 6.898], [9.335, 7.518, 12.1], [9.984, 9.557, 6.298], [7.288, 5.648, 11.943], [9.77, 0.587, 6.791], [8.819, 3.546, 22.542], [1.826, 8.797, 22.549], [7.07, 10.21, 23.027], [3.57, 1.151, 24.556], [10.495, 4.481, 20.795], [3.904, 0.629, 19.28], [1.853, 3.464, 20.429], [5.321, 2.298, 24.13], [7.474, 7.487, 20.429], [7.39, 6.287, 16.954], [3.575, 8.842, 24.507], [9.356, 9.571, 17.034], [3.674, 7.597, 20.392], [1.823, 6.075, 22.739], [7.072, 6.401, 24.551], [9.036, 7.73, 18.383], [7.071, 4.96, 23.026], [1.822, 3.547, 22.545], [5.834, 6.891, 18.912], [5.325, 3.544, 22.543], [3.571, 10.21, 23.03], [8.671, 5.269, 19.04], [8.821, 8.795, 22.545], [7.88, 9.083, 14.258], [0.073, 6.401, 24.554], [5.32, 0.823, 22.742], [7.072, 1.152, 24.552], [5.466, 1.202, 13.305], [3.629, 3.315, 16.502], [2.57, 4.845, 15.968], [8.821, 2.298, 24.127], [3.573, 3.593, 24.501], [1.719, 7.415, 18.467], [1.824, 7.546, 24.131], [1.822, 0.825, 22.741], [0.071, 1.153, 24.554], [3.574, 6.399, 24.552], [3.587, 4.72, 20.908], [5.333, 4.172, 16.123], [5.473, 9.842, 19.034], [0.072, 10.212, 23.03], [3.572, 4.96, 23.025], [9.026, 8.793, 20.414], [7.898, 10.161, 15.947], [5.239, 3.383, 20.369], [0.189, 6.06, 18.898], [1.713, 9.182, 15.358], [2.06, 10.152, 18.858], [4.424, 4.115, 18.528], [5.322, 7.547, 24.127], [1.822, 2.298, 24.129], [0.071, 8.843, 24.505], [5.611, 8.425, 20.434], [1.729, 4.774, 18.906], [6.956, 2.211, 20.933], [8.822, 0.822, 22.739], [1.84, 8.71, 20.36], [5.32, 8.795, 22.542], [7.174, 0.93, 19.422], [7.163, 9.964, 20.951], [5.322, 6.072, 22.737], [6.854, 4.709, 20.817], [7.069, 8.844, 24.502], [9.818, 10.074, 13.64], [7.072, 3.594, 24.503], [3.146, 0.127, 13.276], [0.069, 3.594, 24.5], [0.072, 4.962, 23.027], [8.822, 7.547, 24.13], [8.823, 6.074, 22.739], [0.137, 7.409, 20.456], [8.523, 3.631, 20.418], [3.68, 2.458, 11.996], [3.689, 6.055, 18.834], [8.506, 2.35, 18.959], [1.415, 10.154, 14.01], [5.835, 9.028, 14.432], [7.57, 7.098, 14.416], [9.694, 0.058, 10.922], [5.572, 5.928, 15.183], [2.119, 7.012, 15.907], [10.42, 3.912, 10.598], [3.547, 10.01, 20.931], [2.999, 5.505, 12.662], [7.605, 6.599, 18.597], [4.659, 8.676, 12.82], [9.525, 8.188, 15.524], [4.742, 4.901, 13.417], [5.484, 1.878, 18.842], [1.222, 9.053, 12.459], [9.219, 6.034, 15.141], [0.183, 9.918, 20.927], [0.028, 5.903, 16.805], [2.772, 1.674, 17.65], [4.015, 6.93, 16.809], [8.628, 10.079, 18.859], [3.527, 2.175, 20.528]]}, "structure_after_r2SCAN": {"cell_angstrom": [10.5, 10.5, 30.0], "elements": "O O O O O O Si O Si Si Si O O O O O Si Si Si O O O O O O Si Si Si O O O Si O O O O Si O O O O Si O O O O Si Si O O Si Si O O Si O O O O O Si Si Si Si O O O Si O O O Si O O Hf O O Hf Hf Hf O O O Hf O O O O Hf O O O Hf O O Hf O O O O Hf O Hf O O Hf O O O O O O Hf Hf Hf O Hf Hf O O O Hf Hf O Hf O O O Hf O Hf O O O O O O O O Hf Hf O O Hf O Ce O V O O O Ce Ce O O Ce V Ce O O O O Ce O O O O O O", "tags": "0100011001001011101011011001110111101000011011110111000011000001101010102222111211211221221221212221112212222111221111111222111212112121212222111111111111111111111111111", "positions_angstrom": [[2.609, 7.785, 8.481], [7.244, 4.461, 14.27], [5.663, 5.964, 8.698], [4.306, 8.141, 6.533], [8.296, 1.01, 6.37], [6.858, 8.322, 12.012], [9.359, 0.572, 12.392], [8.242, 5.737, 7.693], [5.286, 4.387, 8.632], [3.798, 1.542, 13.285], [10.488, 8.053, 6.647], [6.395, 3.799, 7.623], [7.074, 2.929, 11.971], [2.153, 3.563, 5.913], [5.067, 3.712, 10.095], [0.858, 6.553, 13.364], [3.726, 2.776, 10.334], [8.825, 5.439, 6.207], [1.264, 8.065, 9.341], [3.838, 4.085, 7.97], [3.94, 1.488, 9.352], [1.071, 1.133, 14.356], [0.274, 1.742, 6.203], [1.343, 3.909, 12.752], [0.715, 1.877, 19.138], [6.728, 1.001, 6.7], [0.624, 3.317, 6.447], [1.137, 0.883, 17.94], [7.875, 7.068, 9.863], [1.083, 1.715, 9.853], [6.477, 1.127, 8.328], [5.294, 0.578, 9.277], [7.733, 0.472, 12.627], [9.908, 2.061, 12.443], [9.212, 4.457, 12.817], [6.797, 8.0, 7.717], [0.958, 3.302, 9.541], [1.538, 8.068, 6.129], [9.853, 0.628, 8.398], [2.889, 5.972, 6.458], [6.051, 10.086, 6.276], [0.412, 7.579, 12.184], [1.289, 9.655, 9.644], [4.785, 4.361, 5.553], [3.853, 7.175, 11.389], [3.526, 7.039, 13.979], [-0.083, 3.572, 12.175], [0.227, 0.356, 9.714], [9.567, 6.902, 5.909], [2.451, 3.774, 10.043], [6.506, 1.415, 12.118], [7.77, 7.114, 11.47], [9.976, 4.324, 5.877], [4.895, 9.647, 8.598], [7.15, 6.618, 8.51], [6.222, 2.207, 5.716], [0.019, 0.425, 16.907], [0.991, 7.141, 10.665], [7.487, 4.775, 5.444], [0.604, 3.731, 8.002], [3.409, 4.463, 6.436], [5.507, 8.925, 7.279], [6.265, 3.812, 6.002], [7.556, 4.312, 12.71], [5.914, 0.657, 10.784], [0.049, 7.833, 8.299], [3.448, 2.294, 14.62], [2.859, 7.511, 6.898], [9.256, 7.474, 12.124], [9.984, 9.557, 6.298], [7.195, 5.621, 11.819], [9.77, 0.587, 6.791], [8.632, 3.36, 22.243], [1.639, 8.611, 22.25], [6.883, 10.025, 22.728], [3.383, 0.965, 24.257], [10.318, 4.32, 20.498], [3.715, 0.45, 18.968], [1.692, 3.298, 20.151], [5.134, 2.112, 23.831], [7.288, 7.308, 20.133], [7.19, 6.116, 16.742], [3.388, 8.656, 24.208], [9.21, 9.447, 16.797], [3.466, 7.406, 20.125], [1.636, 5.889, 22.44], [6.885, 6.216, 24.252], [8.853, 7.56, 18.123], [6.884, 4.775, 22.727], [1.635, 3.361, 22.246], [5.626, 6.707, 18.662], [5.138, 3.358, 22.244], [3.384, 10.024, 22.732], [8.511, 5.09, 18.763], [8.634, 8.609, 22.246], [7.729, 8.986, 14.06], [-0.114, 6.215, 24.255], [5.133, 0.638, 22.443], [6.885, 0.966, 24.253], [5.403, 1.253, 13.254], [3.535, 3.205, 16.382], [2.58, 4.822, 15.914], [8.634, 2.112, 23.828], [3.386, 3.407, 24.202], [1.523, 7.269, 18.2], [1.637, 7.36, 23.832], [1.635, 0.639, 22.442], [-0.116, 0.967, 24.255], [3.386, 6.214, 24.253], [3.415, 4.537, 20.618], [5.249, 4.044, 15.944], [5.275, 9.649, 18.706], [-0.115, 10.026, 22.731], [3.385, 4.775, 22.727], [8.84, 8.64, 20.14], [7.749, 10.054, 15.754], [5.059, 3.191, 20.096], [0.01, 5.88, 18.666], [1.596, 9.174, 15.265], [1.836, 10.004, 18.58], [4.226, 3.927, 18.292], [5.135, 7.361, 23.828], [1.635, 2.112, 23.83], [-0.116, 8.657, 24.206], [5.391, 8.275, 20.139], [1.565, 4.623, 18.642], [6.791, 2.015, 20.637], [8.634, 0.636, 22.44], [1.646, 8.541, 20.071], [5.133, 8.609, 22.244], [6.987, 0.771, 19.107], [6.962, 9.783, 20.641], [5.135, 5.887, 22.438], [6.668, 4.529, 20.493], [6.882, 8.658, 24.203], [9.758, 10.056, 13.568], [6.885, 3.409, 24.205], [3.08, 0.069, 13.145], [-0.118, 3.408, 24.202], [-0.116, 4.776, 22.728], [8.635, 7.361, 23.832], [8.636, 5.888, 22.441], [-0.051, 7.24, 20.196], [8.346, 3.444, 20.111], [3.575, 2.363, 11.871], [3.498, 5.918, 18.553], [8.294, 2.206, 18.624], [1.333, 10.134, 13.902], [5.697, 9.094, 14.206], [7.294, 7.032, 14.294], [9.672, 0.053, 10.893], [5.361, 5.83, 15.039], [1.967, 6.963, 15.677], [10.354, 3.897, 10.55], [3.394, 9.812, 20.614], [2.922, 5.451, 12.39], [7.421, 6.434, 18.398], [4.52, 8.631, 12.641], [9.381, 8.056, 15.279], [4.613, 4.798, 13.215], [5.291, 1.704, 18.538], [1.166, 8.983, 12.397], [8.975, 5.915, 15.033], [-0.007, 9.753, 20.625], [-0.095, 5.768, 16.558], [2.588, 1.522, 17.393], [3.85, 6.987, 16.586], [8.476, 9.934, 18.594], [3.343, 1.982, 20.234]]}, "run_times": ["melt and quench of 2 cells with the learned potential PET-MAD, 64 runs (169 atoms): 2,076 to 7,426 s each on 4 vCPUs (AMD EPYC, Intel Xeon).", "r²SCAN relaxation, 126 runs (169 atoms): 527 to 4,284 s each on 16 vCPUs (AMD EPYC, Intel Xeon).", "HSE06 single point, 4 runs (169 atoms): 1,064 to 1,341 s each on 16 vCPUs (AMD EPYC, Intel Xeon).", "r²SCAN relaxation, with no result as it passed its time limit: 21,604 s on 16 vCPUs (Intel Xeon)."]}